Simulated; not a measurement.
{"formula": "K2Zr2O5", "space_group": "Pnna", "property": "band gap under pressure", "method": {"name": "r²SCAN, from cells of slightly less and more volume with the shape and atoms relaxed, at 0 K", "program": "dft", "known_error": "In our tests of r²SCAN on nine mostly stiff crystals without moments, the gap's dE/d ln V was on average 1.0 eV from the measured one and its dE/dP 7 meV per GPa, though a soft crystal's error per GPa can be many times that."}, "notes": ["The remaining notes are on the crystal's structure and ground state.", "The gap in r²SCAN is typically 20 to 30% too narrow, by our tests."], "caution": "Some of these results are doubtful; see the notes after them.", "values": {"gap_slope_with_pressure_meV_per_GPa": null, "gap_slope_with_log_volume_eV": null, "least_direct_gap_slope_with_log_volume_eV": -1.51, "hydrostatic_bulk_modulus_GPa": 84.8}, "structure": {"cell": {"a": 5.854, "b": 10.799, "c": 8.725}, "sites": [["K", "8e", 0.0653, 0.1668, 0.0756], ["Zr", "8e", 0.0315, 0.0764, 0.6603], ["O", "4c", 0.25, 0, 0.2434], ["O", "4c", 0.25, 0, 0.8249], ["O", "4d", 0.4909, 0.25, 0.25], ["O", "8e", 0.1268, 0.6065, 0.949]], "relaxed_in": "r²SCAN", "starting_structure": "a measured one from the Crystallography Open Database"}, "ground_state": {"method": "r²SCAN", "program": "dft", "energy_above_hull_meV_per_atom": 13, "band_gap_eV": 4.53, "magnetic_order": "none"}, "notes_on_the_results": {"notes": ["With 2% less and more volume (steps of 0.02 in ln V), and the shape and atoms relaxed, the pressure changes by +1.78 and −1.61 GPa, which is a bulk modulus of 84.8 GPa. Each 1% of volume changes a by 0.26%, b by 0.14% and c by 0.60%.", "The r²SCAN gap changes by +14 meV when squeezed and by −30 meV when stretched. Those make no single slope, as the top of the valence bands moves to another k-point when stretched. The squeezed side alone gives a dE/d ln V of −0.71 eV and the stretched side −1.52, and neither counts as a result.", "The least direct gap changes by +29 meV when squeezed and by −31 meV when stretched, so its dE/d ln V is −1.51 eV and its dE/dP is 17.8 meV per GPa."]}, "run_times": {"this_property": ["r²SCAN relaxation in a fixed cell, 6 runs (36 atoms, 80 k-points): from 31 s (3 steps) to 78 s (5 steps) on 16 vCPUs (Intel Xeon), summing to 5.3 min.", "r²SCAN single point with band energies, 3 runs (36 atoms, 24 k-points, bands at 52 k-points): 32 to 41 s each on 16 vCPUs (Intel Xeon), summing to 1.9 min.", "Together these used 1.9 vCPU-hours."]}}